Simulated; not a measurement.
{"formula": "TiRh5Ga4", "space_group": "P4/mmm", "property": "plasma frequency and Fermi velocity", "method": {"name": "r²SCAN", "program": "The DFT code and BoltzTraP2 26.3.1", "known_error": "In our tests on 28 metals, its plasma frequencies missed the measured ones by 13% in the median and were mostly too high, most of all in the magnets Fe and FeSn, at 1.7 and 2.6 times the measured."}, "notes": ["BoltzTraP2 interpolated the bands from 366 irreducible k-points. The sums over the Fermi surface are at 300 K, without spin–orbit coupling. The plasma frequency is Drude's, unscreened. All electrons are taken to have one mean free path λ, which isn't calculated. Correlations that make electrons heavier are left out."], "values": {"plasma_frequency_eV": 3.87, "rms_fermi_velocity_1e5_m_per_s": 4.65, "resistivity_times_mean_free_path_1e-16_ohm_m2": 17.8, "lowest_plasma_frequency_eV": 3.75, "highest_plasma_frequency_eV": 3.93, "resistivity_times_mean_free_path_along_best_axis_1e-16_ohm_m2": 16.1, "resistivity_times_mean_free_path_along_worst_axis_1e-16_ohm_m2": 22.7}, "structure": {"cell": {"a": 2.951, "c": 15.825}, "sites": [["Ti", "1a", 0, 0, 0], ["Rh", "1d", 0.5, 0.5, 0.5], ["Rh", "2h", 0.5, 0.5, 0.1096], ["Rh", "2h", 0.5, 0.5, 0.3073], ["Ga", "2g", 0, 0, 0.2064], ["Ga", "2g", 0, 0, 0.4027]], "relaxed_in": "r²SCAN", "starting_structure": "a calculated one from the Alexandria database"}, "ground_state": {"method": "r²SCAN", "program": "dft", "energy_above_hull_meV_per_atom": 55, "magnetic_order": "none"}, "notes_on_the_results": {"notes": ["The plasma frequency is 3.93 eV in the ab plane and 3.75 along c, with a root mean square of 3.87. On their own k-mesh, these sums have 0.36 states per eV and atom at the Fermi level.", "The resistivity times λ is 16.1 × 10⁻¹⁶ Ω m² in the ab plane and 22.7 along c, with a harmonic mean of 17.8."]}, "run_times": {"this_property": ["r²SCAN single point with band energies (10 atoms, 507 k-points, bands at 63 k-points): 19 s on 4 vCPUs (AMD EPYC).", "r²SCAN single point with band energies, 4 runs (10 atoms, 507 k-points): from 10 s (bands at 156 k-points) to 15 s (bands at 320 k-points) on 16 vCPUs (AMD EPYC), summing to 53 s.", "BoltzTraP2, band interpolation and Boltzmann transport, 3 runs (10 atoms): from 8 s (11 bands, 63 irreducible k-points) to 11 s (11 bands, 156 irreducible k-points) on 4 vCPUs (AMD EPYC), summing to 29 s.", "Together these used 17 vCPU-minutes."]}}